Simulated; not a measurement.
{"series": "A free film of a compound in the phase monoclinic (P2₁/c) with (111) faces, 5 layers of cations thick, in a 2×1 cell, at its crystal's own lattice, bare", "what_changes": "the compound", "about": "These values are gathered from the members' own records, and the series may have further members that aren't given here. A pair of members is compared in the methods that have both. The methods disagree on it if two put it in opposite orders, each by more than any stated margin, and it's otherwise too close to tell if one is within that margin. Signs are counted likewise. A percentage is null where the mean size is within the margin. Agreement between methods doesn't show that they're right.", "quantities": [{"quantity": "the mean surface energy of its two faces, in J/m²", "methods_and_checks": ["Single points, in VASP unless another code is named, on r²SCAN+rVV10 structures that the learned potential PET-MAD searched, at 0 K with static nuclei. One-shot HSE06 is HSE06's energy and levels on r²SCAN+rVV10's orbitals, without self-consistency. r²SCAN+rVV10's bare surface energies, as means over Wulff shapes, against 17 measured on oxides, nearly all by calorimetry on powders: 28% off on average (our mark is 25%), and 7 are too large in size; the changes between them are 79% off (mark 50%), and 37 of 49 go the right way. This missed our marks. The measurements disagree too: monoclinic ZrO2 has 3.45 J/m² by its heat of solution (Radha et al., 2009), and 1.93 by that of adsorbing water (Drazin and Castro, 2015). r²SCAN+rVV10's shifts of the outer atoms, against 18 from diffraction on TiO2, Al2O3, MgO and ZnO: 64% off on average (our mark is 40%), and 12 are too large in size; 16 of 18 have the right sign. This missed our marks. A search with twice the effort, from another seed, found a lower form, by over 0.02 J/m², in 0 of 40 bare films that keep their phase. The largest gain was 0.00 J/m², or 0% of their mean surface energy. The records give the forms so found, but a film with no such start may have missed as much."], "members": [{"member": "HfO2", "r²SCAN+rVV10": 1.73, "r²SCAN": 1.487, "PBEsol": 1.401, "LDA": 1.644, "one-shot HSE06": 1.35}, {"member": "ZrO2", "r²SCAN+rVV10": 1.563, "r²SCAN": 1.34, "PBEsol": 1.282, "LDA": 1.518, "one-shot HSE06": 1.241}, {"member": "Hf0.5Zr0.5O2", "r²SCAN+rVV10": 1.644, "r²SCAN": 1.41, "PBEsol": 1.34, "LDA": 1.579, "one-shot HSE06": 1.294}], "agreement": {"margin": 0.02, "all methods": {"on_each_member's_sign": {"agree": 3, "disagree": 0}, "on_each_pair's_order": {"agree": 3, "disagree": 0}}, "r²SCAN against r²SCAN+rVV10": {"on_each_member's_sign": {"agree": 3, "disagree": 0}, "on_each_pair's_order": {"agree": 3, "disagree": 0}, "mean_difference": -0.233, "mean_absolute_difference_as_percent_of_the_mean_size": 14.2, "mean_absolute_difference_in_changes_between_members_as_percent_of_their_mean_size": 12.0}, "PBEsol against r²SCAN+rVV10": {"on_each_member's_sign": {"agree": 3, "disagree": 0}, "on_each_pair's_order": {"agree": 3, "disagree": 0}, "mean_difference": -0.305, "mean_absolute_difference_as_percent_of_the_mean_size": 18.5, "mean_absolute_difference_in_changes_between_members_as_percent_of_their_mean_size": 28.7}, "LDA against r²SCAN+rVV10": {"on_each_member's_sign": {"agree": 3, "disagree": 0}, "on_each_pair's_order": {"agree": 3, "disagree": 0}, "mean_difference": -0.0653, "mean_absolute_difference_as_percent_of_the_mean_size": 4.0, "mean_absolute_difference_in_changes_between_members_as_percent_of_their_mean_size": 24.6}, "one-shot HSE06 against r²SCAN+rVV10": {"on_each_member's_sign": {"agree": 3, "disagree": 0}, "on_each_pair's_order": {"agree": 3, "disagree": 0}, "mean_difference": -0.351, "mean_absolute_difference_as_percent_of_the_mean_size": 21.3, "mean_absolute_difference_in_changes_between_members_as_percent_of_their_mean_size": 34.7}}}, {"quantity": "the film's energy over the compound's usual crystal, in meV per cation", "methods_and_checks": ["Single points, in VASP unless another code is named, on r²SCAN+rVV10 structures that the learned potential PET-MAD searched, at 0 K with static nuclei. One-shot HSE06 is HSE06's energy and levels on r²SCAN+rVV10's orbitals, without self-consistency. r²SCAN+rVV10's bare surface energies, as means over Wulff shapes, against 17 measured on oxides, nearly all by calorimetry on powders: 28% off on average (our mark is 25%), and 7 are too large in size; the changes between them are 79% off (mark 50%), and 37 of 49 go the right way. This missed our marks. The measurements disagree too: monoclinic ZrO2 has 3.45 J/m² by its heat of solution (Radha et al., 2009), and 1.93 by that of adsorbing water (Drazin and Castro, 2015). r²SCAN+rVV10's shifts of the outer atoms, against 18 from diffraction on TiO2, Al2O3, MgO and ZnO: 64% off on average (our mark is 40%), and 12 are too large in size; 16 of 18 have the right sign. This missed our marks. A search with twice the effort, from another seed, found a lower form, by over 0.02 J/m², in 0 of 40 bare films that keep their phase. The largest gain was 0.00 J/m², or 0% of their mean surface energy. The records give the forms so found, but a film with no such start may have missed as much."], "members": [{"member": "HfO2", "r²SCAN+rVV10": 524.6, "r²SCAN": 450.9, "PBEsol": 425.0, "LDA": 498.7, "one-shot HSE06": 409.6}, {"member": "ZrO2", "r²SCAN+rVV10": 482.1, "r²SCAN": 413.2, "PBEsol": 395.4, "LDA": 468.2, "one-shot HSE06": 382.9}, {"member": "Hf0.5Zr0.5O2", "r²SCAN+rVV10": 502.5, "r²SCAN": 431.2, "PBEsol": 409.6, "LDA": 482.7, "one-shot HSE06": 395.5}], "agreement": {"margin": 3.0, "all methods": {"on_each_member's_sign": {"agree": 3, "disagree": 0}, "on_each_pair's_order": {"agree": 3, "disagree": 0}}, "r²SCAN against r²SCAN+rVV10": {"on_each_member's_sign": {"agree": 3, "disagree": 0}, "on_each_pair's_order": {"agree": 3, "disagree": 0}, "mean_difference": -71.3, "mean_absolute_difference_as_percent_of_the_mean_size": 14.2, "mean_absolute_difference_in_changes_between_members_as_percent_of_their_mean_size": 11.3}, "PBEsol against r²SCAN+rVV10": {"on_each_member's_sign": {"agree": 3, "disagree": 0}, "on_each_pair's_order": {"agree": 3, "disagree": 0}, "mean_difference": -93.1, "mean_absolute_difference_as_percent_of_the_mean_size": 18.5, "mean_absolute_difference_in_changes_between_members_as_percent_of_their_mean_size": 30.4}, "LDA against r²SCAN+rVV10": {"on_each_member's_sign": {"agree": 3, "disagree": 0}, "on_each_pair's_order": {"agree": 3, "disagree": 0}, "mean_difference": -19.9, "mean_absolute_difference_as_percent_of_the_mean_size": 3.9, "mean_absolute_difference_in_changes_between_members_as_percent_of_their_mean_size": 28.2}, "one-shot HSE06 against r²SCAN+rVV10": {"on_each_member's_sign": {"agree": 3, "disagree": 0}, "on_each_pair's_order": {"agree": 3, "disagree": 0}, "mean_difference": -107.0, "mean_absolute_difference_as_percent_of_the_mean_size": 21.3, "mean_absolute_difference_in_changes_between_members_as_percent_of_their_mean_size": 37.2}}}, {"quantity": "the film's gap, in eV", "methods_and_checks": ["Single points, in VASP unless another code is named, on r²SCAN+rVV10 structures that the learned potential PET-MAD searched, at 0 K with static nuclei. One-shot HSE06 is HSE06's energy and levels on r²SCAN+rVV10's orbitals, without self-consistency. The crystals' ionisation energies in HSE06, one-shot or self-consistent, against 9 from photoemission on oxides and GaN: 7% off on average (our mark is 10%), and 3 are too large in size; the changes between them are 71% off (mark 50%), and 24 of 27 go the right way. This missed our marks. A search with twice the effort, from another seed, found a lower form, by over 0.02 J/m², in 0 of 40 bare films that keep their phase. The largest gain was 0.00 J/m², or 0% of their mean surface energy. The records give the forms so found, but a film with no such start may have missed as much. One-shot gaps are wider than self-consistent ones by 10% in TiO2, 32% in CeO2, and within 5% of them in our other compounds that had both."], "members": [{"member": "HfO2", "r²SCAN+rVV10": 4.55, "one-shot HSE06": 5.76}, {"member": "ZrO2", "r²SCAN+rVV10": 4.23, "one-shot HSE06": 5.42}, {"member": "Hf0.5Zr0.5O2", "r²SCAN+rVV10": 4.27, "one-shot HSE06": 5.47}], "agreement": {"margin": 0.05, "one-shot HSE06 against r²SCAN+rVV10": {"on_each_member's_sign": {"agree": 3, "disagree": 0}, "on_each_pair's_order": {"agree": 2, "disagree": 0, "too_close_to_tell": 1}, "mean_difference": 1.2, "mean_absolute_difference_as_percent_of_the_mean_size": 27.6, "mean_absolute_difference_in_changes_between_members_as_percent_of_their_mean_size": 6.3}}}, {"quantity": "the crystal's ionisation energy through the film's faces, as their mean, in eV", "methods_and_checks": ["Single points, in VASP unless another code is named, on r²SCAN+rVV10 structures that the learned potential PET-MAD searched, at 0 K with static nuclei. One-shot HSE06 is HSE06's energy and levels on r²SCAN+rVV10's orbitals, without self-consistency. The crystals' ionisation energies in HSE06, one-shot or self-consistent, against 9 from photoemission on oxides and GaN: 7% off on average (our mark is 10%), and 3 are too large in size; the changes between them are 71% off (mark 50%), and 24 of 27 go the right way. This missed our marks. A search with twice the effort, from another seed, found a lower form, by over 0.02 J/m², in 0 of 40 bare films that keep their phase. The largest gain was 0.00 J/m², or 0% of their mean surface energy. The records give the forms so found, but a film with no such start may have missed as much. One-shot gaps are wider than self-consistent ones by 10% in TiO2, 32% in CeO2, and within 5% of them in our other compounds that had both."], "members": [{"member": "HfO2", "r²SCAN+rVV10": 7.36, "one-shot HSE06": 8.1}, {"member": "ZrO2", "r²SCAN+rVV10": 7.21, "one-shot HSE06": 7.93}, {"member": "Hf0.5Zr0.5O2", "r²SCAN+rVV10": 7.27, "one-shot HSE06": 8.01}], "agreement": {"margin": 0.05, "one-shot HSE06 against r²SCAN+rVV10": {"on_each_member's_sign": {"agree": 3, "disagree": 0}, "on_each_pair's_order": {"agree": 3, "disagree": 0}, "mean_difference": 0.733, "mean_absolute_difference_as_percent_of_the_mean_size": 10.1, "mean_absolute_difference_in_changes_between_members_as_percent_of_their_mean_size": 13.3}}}, {"quantity": "the mean surface stress, in N/m", "methods_and_checks": ["Single points, in VASP unless another code is named, on r²SCAN+rVV10 structures that the learned potential PET-MAD searched, at 0 K with static nuclei. One-shot HSE06 is HSE06's energy and levels on r²SCAN+rVV10's orbitals, without self-consistency. It hasn't been checked against measurements. A search with twice the effort, from another seed, found a lower form, by over 0.02 J/m², in 0 of 40 bare films that keep their phase. The largest gain was 0.00 J/m², or 0% of their mean surface energy. The records give the forms so found, but a film with no such start may have missed as much."], "members": [{"member": "HfO2", "r²SCAN+rVV10": 3.47}, {"member": "ZrO2", "r²SCAN+rVV10": 3.1}, {"member": "Hf0.5Zr0.5O2", "r²SCAN+rVV10": 3.25}]}]}